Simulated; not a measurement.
{"formula": "Y2Mg3", "space_group": "P4/mmm", "property": "orbital make-up of the electronic states", "method": {"name": "r²SCAN, with Löwdin's projections of the states", "program": "our DFT code", "known_error": "In our tests on 61 crystals, our DFT code and VASP agreed within 0.05 eV on a centre and 1 point on a share nine times in ten, but another choice of orbitals often changes a share by 10 to 60% of itself, and typically moves a centre by 0.1 eV, or by 0.3 for an early metal's d and 0.7 for a metal's p."}, "notes": ["Our DFT code projects the states on free atoms' orbitals, made orthogonal by Löwdin's method, and our own script averages over energy, so counts and shares are approximate.", "A shell's centre is the mean energy of the middle 80% of its filled states, over all its element's atoms, and its marks are the means around their 10% and 90% points. Its count includes its share of the bonds, so a formally empty shell has one too.", "Energies are from the Fermi level, and states are counted down to −17 eV. A shell may have gaps between its marks, so its centre is a mean and needn't be a level. Weight in a distant band can pull a mark far out, and the centre too.", "Densities of states are of both spins, and are converged to about 5%, except beside narrow peaks and in dips. Those at the Fermi level are averaged over about 0.1 eV, so beside a steep edge they take in its tail.", "The rest of the states lies in shells that aren't named, such as most elements' outer s, or in no orbital, as between the atoms. Most metals' empty p shells aren't projected on, so their neighbours' counts and shares take in part of that weight.", "The d shell of Y is wide enough to take in part of the neighbours' states, so its weight in the filled states and at the Fermi level can be too high."], "caution": "The crystal's structure or ground state is in some doubt; see the notes after the results.", "values": {"filled_shells": {"Y 4d": {"electrons_per_atom": 2.5, "centre_eV": -1.11, "lower_mark_eV": -2.8, "upper_mark_eV": -0.2}}, "states_at_the_fermi_level_per_eV_per_atom": 0.58, "mean_states_per_eV_per_atom_in_ranges_from_the_fermi_level": {"−1.5 to 0 eV": 0.73, "−0.3 to 0 eV": 0.79, "0 to 0.3 eV": 0.63, "0 to 1.5 eV": 0.72}, "shares_at_the_fermi_level_percent": {"Y 4d": 69, "the rest": 31}, "states_at_the_fermi_level_per_eV_per_atom_of_its_element": {"Y 4d": 1.0}}, "structure": {"cell": {"a": 3.75, "c": 18.975}, "sites": [["Y", "2g", 0, 0, 0.1958], ["Y", "2g", 0, 0, 0.3971], ["Mg", "1a", 0, 0, 0], ["Mg", "1d", 0.5, 0.5, 0.5], ["Mg", "2h", 0.5, 0.5, 0.089], ["Mg", "2h", 0.5, 0.5, 0.2963]], "relaxed_in": "r²SCAN", "starting_structure": "a calculated one from the Alexandria database"}, "ground_state": {"method": "r²SCAN", "program": "our DFT code", "energy_above_hull_meV_per_atom": 20, "magnetic_order": "ferrimagnetic", "kind_of_order_is_decided_in_this_method": false}, "notes_on_the_results": {"notes": ["Within 1.5 eV of the Fermi level the density of states, per eV and atom and averaged over about 0.1 eV, is highest (1.02) at −0.30 eV. Within 1.5 eV of the Fermi level it is lowest (0.48) at the lower end of that range.", "The remaining notes are on the crystal's structure and ground state.", "The magnetic order is undecided, since a rougher run with opposed spins, which are slight within the atomic spheres, ended near or below parallel spins and wasn't followed up. DFT often gives a metal weak moments that the real one lacks, so this one's may not be real."]}, "run_times": {"this_property": ["Our DFT code, r²SCAN single point with density of states (10 atoms, 300 k-points, 1,296-point k-mesh for the density of states, spin-polarised): 44 s on 16 vCPUs (AMD EPYC)."]}}